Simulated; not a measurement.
{"formula": "UPS", "space_group": "P4/nmm", "property": "surface energy and work function", "of": {"face": "(1 0 0)", "termination": "half a plane of UPS, with UPS at 1.90 Å beneath it as cut"}, "method": {"name": "r²SCAN on a slab", "program": "dft", "known_error": "In our r²SCAN tests on four faces of Fe and Ni, work functions were 0.25 to 1.0 eV too low, and Fe's mean surface energy matched measurement; other magnets' are untested."}, "notes": ["The slab was started in the crystal's magnetic order, and no other was tried at the face.", "Its f electrons can settle in other orbitals than the crystal's, which isn't checked directly. In our tests that moved a metal's surface energy by about 0.1 J/m², and made an oxide's far too high.", "The surface stress is rough: in our test on one face of a metal, it went from 0.8 to 1.9 N/m with the mesh and the thickness.", "The moments are sizes, for each element's outermost atoms, however deep those lie. Each is within a sphere whose radius is about 0.4 of its atom's shortest bond, so a change in that bond at the face changes the value by that alone.", "The cut leaves half of one plane on each side, and a face that ends in a whole plane can have very different values.", "The cut breaks 12.7 U–S (2.81 Å), 6.3 P–P (2.69 Å) and 6.3 U–P (2.94 Å) bonds per nm², for the two new faces together.", "The slab is bare and stoichiometric. A learned potential (PET-OMat) chose its cut and starting positions, from which r²SCAN relaxed it, with its middle held. A reconstruction may have been missed, and no other thickness was tried.", "The values leave out spin–orbit coupling.", "The remaining notes are on the crystal's structure and ground state.", "A real form can lie above another if it is made at high pressure or temperature. DFT can also misrank two forms, as r²SCAN puts rutile above anatase, and hcp Co above bcc.", "A partly filled 5f shell has several states in r²SCAN, and a calculation can end in one that is up to 0.1 eV per atom above the lowest, with another gap and another ranking of the magnetic orders. In our tests, r²SCAN's volumes for metals with moments on uranium ran from 4% too small to 7% too large.", "DFT can miss strong correlation in the 5f bands of uranium, so the real states at the Fermi level may be quite different.", "r²SCAN can give a metal moments that are too large, or that the real one lacks, and can choose the wrong order."], "caution": "Some of these results are doubtful; see the notes after them.", "structure": {"origin_choice": 2, "cell": {"a": 3.805, "c": 8.289}, "sites": [["U", "2c", 0.25, 0.25, 0.2703], ["P", "2a", 0.75, 0.25, 0], ["S", "2c", 0.25, 0.25, 0.6301]], "relaxed_in": "r²SCAN", "starting_structure": "a measured one from the Crystallography Open Database", "slab": {"atoms": 36, "thickness_A": 11.4, "surface_cell": {"a": 3.81, "b": 16.58, "gamma": 90.0}}}, "values": {"surface_energy_J_per_m2": 1.25, "work_function_eV": 3.83, "tensile_surface_stress_averaged_over_directions_N_per_m": 1.1, "outer_atoms_move_out_from_slab_middle_A": {"P": -0.3, "U": -0.15, "S": 0.03}, "moment_within_spheres_of_topmost_atoms_μB": {"U": 2.46}, "their_moment_within_spheres_in_the_crystal_μB": {"U": 2.24}}, "ground_state": {"method": "r²SCAN", "program": "dft", "energy_above_hull_meV_per_atom": 21, "magnetic_order": "ferromagnetic", "kind_of_order_is_decided_in_this_method": false}, "notes_on_the_results": {"notes": ["Those differ slightly, which adds to the error of any difference between the runs, and can by itself fail a check.", "Another cut of this face, which the learned potential puts about as low or lower, wasn't calculated to the end or failed a check.", "The remaining notes are on the crystal's structure and ground state.", "The crystal lies 21 meV per atom above another structure of this formula, one from our own calculations in space group I4mm.", "The ground state's moments on uranium are the spins alone, without the orbital moments that spin–orbit coupling brings. The real moments on uranium, and their order, may be quite different, and in many such metals they vanish.", "The magnetic order is undecided, since the lowest states are too close to rank with confidence.", "Spin–orbit coupling takes the ground state's density of states at the Fermi level from 0.46 to 0.60 per eV per atom."]}, "run_times": {"this_property": ["The learned potential PET-OMat, first guess at the structure, which DFT may not use (6 atoms): 6 s on 4 vCPUs (AMD EPYC).", "The learned potential PET-OMat, screening and relaxations of candidate slabs, 3 runs (at most 96 atoms): from 36 s (1 face) to 86 s (12 faces) on 16 vCPUs (AMD EPYC), summing to 2.7 min.", "r²SCAN relaxation in a fixed cell, 3 runs (spin-polarised, cell with vacuum): from 2.1 min (12 atoms, 100 k-points, 5 steps) to 10 min (18 atoms, 40 k-points, 7 steps) on 16 vCPUs, summing to 18 min.", "r²SCAN relaxation in a fixed cell (36 atoms, 30 k-points, spin-polarised, cell with vacuum, 8 steps): 2.3 h on 32 vCPUs (Intel Xeon).", "r²SCAN single point, 3 runs (spin-polarised, cell with vacuum): from 21 s (12 atoms, 225 k-points) to 5.0 min (18 atoms, 90 k-points) on 16 vCPUs, summing to 9.4 min.", "r²SCAN single point (36 atoms, 60 k-points, spin-polarised, cell with vacuum): 35 min on 32 vCPUs (Intel Xeon).", "r²SCAN single point, 4 runs (spin-polarised): from 9 s (6 atoms, 1,890 k-points) to 61 s (12 atoms, 1,080 k-points) on 16 vCPUs, summing to 2.1 min.", "r²SCAN relaxation in a fixed cell, with its SCF unconverged (36 atoms, 30 k-points, spin-polarised, cell with vacuum): 26 min on 16 vCPUs (Intel Xeon).", "Together these used 107 vCPU-hours.", "These runs were for 4 cuts of its faces together."]}}